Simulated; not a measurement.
{"formula": "LiAlSi2O6", "space_group": "C2/c", "property": "relaxed structure and ground state", "method": {"name": "BLYP", "program": "dft", "in_general": "The crystal is relaxed with density functional theory in a plane-wave PAW code, using BLYP, a GGA functional, with spin. DFT starts from a learned potential's guess (PET-MAD or PET-OMat) where that lies near the starting structure, and from the starting structure too where the guess goes far. A few collinear magnetic orders are tried wherever a moment survives, and the relaxation keeps the starting symmetry unless such an order lowers it. All this is at 0 K, for perfectly ordered crystals, without zero-point energy, spin–orbit coupling, a Hubbard U or long-range dispersion forces."}, "values": {"volume_Å3_per_atom": 10.27, "density_g_per_cm3": 3.01, "formation_energy_eV_per_atom": -2.875, "band_gap_eV": 5.4, "least_direct_gap_eV": 5.51, "magnetic_order": "none"}, "structure": {"cell": {"a": 9.719, "b": 8.54, "c": 5.305, "beta": 111.09}, "sites": [["Li", "4e", 0, 0.2344, 0.25], ["Al", "4e", 0, 0.5981, 0.25], ["Si", "8f", 0.2063, 0.0925, 0.7386], ["O", "8f", 0.1102, 0.4173, 0.1401], ["O", "8f", 0.132, 0.2631, 0.6979], ["O", "8f", 0.1468, 0.0193, 0.4308]], "relaxed_in": "BLYP", "starting_structure": "a measured one from the Crystallography Open Database", "before_relaxation": {"space_group": "C2/c", "cell": {"a": 9.462, "b": 8.392, "c": 5.221, "beta": 110.18}, "sites": [["Li", "4e", 0, 0.2253, 0.25], ["Al", "4e", 0, 0.5933, 0.25], ["Si", "8f", 0.2059, 0.0935, 0.7441], ["O", "8f", 0.1097, 0.4177, 0.1406], ["O", "8f", 0.1353, 0.2671, 0.6995], ["O", "8f", 0.1434, 0.0133, 0.4417]]}}, "measured": ["Measured at 293 K: a = 9.462 Å, b = 8.392 Å, c = 5.221 Å and β = 110.18° (Acta Crystallographica B, 1999; COD 2003129). The relaxed volume is 5.6% larger. In the measured cell, the relaxed fractional coordinates put every atom within 0.09 Å of its measured place."], "notes_on_the_results": {"notes": ["Relaxed LiAlSi₂O₆: space group C2/c, 20 atoms in the primitive cell, 10.27 Å³ per atom, 3.01 g/cm³", "Neighbours: Li has 6 O (2 at 2.09, 2 at 2.27 and 2 at 2.31 Å). Al has 6 O (2 at 1.84, 2 at 1.96 and 2 at 2.08 Å) [AlO₆ octahedron, uneven bonds, angles 78 to 100°]. Si has 4 O (1 at 1.61, 2 at 1.65 and 1 at 1.67 Å) [SiO₄ tetrahedron, angles 103 to 118°]. O1 has 1 Si at 1.67 Å, 2 Al at 1.96 and 2.08 Å and 1 Li at 2.09 Å. O2 has 1 Si at 1.61 Å, 1 Al at 1.84 Å (Si–O–Al 150°) and 1 Li at 2.27 Å. O3 has 2 Si at 1.65 Å (139° apart) and 1 Li at 2.31 Å. The shortest Li–Si distance is 2.91 Å, Li–Al 3.01 Å, Si–Si 3.09 Å, Al–Al 3.14 Å and Al–Si 3.15 Å.", "Formation energy: −2.875 eV per atom, from bcc Li (space group Im-3m), fcc Al (space group Fm-3m), Si (space group Fd-3m) and O₂ molecules.", "Magnetism: no moments survive from a start with parallel spins.", "Band gap (BLYP): 5.40 eV, indirect, from the zone-boundary point k = (1, 0, 0) to Γ. The least direct gap is 5.51 eV, at Γ. Here k is in the reciprocal axes of the conventional cell."]}, "run_times": {"this_calculation": ["BLYP single point, 2 runs (20 atoms): 14 s (196 k-points) and 15 s (48 k-points, spin-polarised) on 4 vCPUs (Intel Xeon).", "BLYP relaxation (20 atoms, 48 k-points, 11 steps): 48 s on 4 vCPUs (Intel Xeon).", "BLYP single point with band energies (20 atoms, 48 k-points, bands at 106 k-points): 4 s on 16 vCPUs (AMD EPYC).", "BLYP single point with band energies (20 atoms, 48 k-points, bands at 10 k-points): 6 s on 4 vCPUs (Intel Xeon).", "Together these used 6.6 vCPU-minutes."]}}